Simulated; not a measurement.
{"formula": "NbNiAl", "space_group": "Amm2", "property": "plasma frequency and Fermi velocity", "method": {"name": "r²SCAN", "program": "The DFT code and BoltzTraP2 26.3.1", "known_error": "In our tests on 28 metals, its plasma frequencies missed the measured ones by 13% in the median and were mostly too high, most of all in the magnets Fe and FeSn, at 1.7 and 2.6 times the measured."}, "notes": ["BoltzTraP2 interpolated the bands from 1422 irreducible k-points. The sums over the Fermi surface are at 300 K, without spin–orbit coupling. The plasma frequency is Drude's, unscreened. All electrons are taken to have one mean free path λ, which isn't calculated. Correlations that make electrons heavier are left out.", "These are the figures of the magnetic order that is given, and can change much with that order."], "caution": "The crystal's structure or ground state is in some doubt; see the notes after the results.", "values": {"plasma_frequency_eV": 2.31, "rms_fermi_velocity_1e5_m_per_s": 1.93, "resistivity_times_mean_free_path_1e-16_ohm_m2": 19.2, "lowest_plasma_frequency_eV": 1.74, "highest_plasma_frequency_eV": 2.64, "resistivity_times_mean_free_path_along_best_axis_1e-16_ohm_m2": 14.8, "resistivity_times_mean_free_path_along_worst_axis_1e-16_ohm_m2": 32.3, "spin_polarisation_of_current_percent": 11}, "structure": {"cell": {"a": 7.988, "b": 5.02, "c": 8.422}, "sites": [["Nb", "4c", 0.1769, 0, 0], ["Nb", "4c", 0.3038, 0, 0.3271], ["Ni", "2a", 0, 0, 0.4923], ["Ni", "2b", 0.5, 0, 0.822], ["Ni", "4d", 0, 0.2408, 0.2487], ["Al", "4c", 0.2376, 0, 0.6697], ["Al", "4e", 0.5, 0.2426, 0.068]], "relaxed_in": "r²SCAN", "starting_structure": "a calculated one from the Materials Project"}, "ground_state": {"method": "r²SCAN", "program": "dft", "energy_above_hull_meV_per_atom": 32, "magnetic_order": "ferromagnetic", "kind_of_order_is_decided_in_this_method": false}, "notes_on_the_results": {"notes": ["The plasma frequency is 2.64 eV along b, 2.45 along c and 1.74 along a, with a root mean square of 2.31.", "The resistivity times λ is 14.8 × 10⁻¹⁶ Ω m² along b, 17.5 along c and 32.3 along a, with a harmonic mean of 19.2.", "The mean plasma frequency is 1.72 eV for the majority spin and 1.54 eV for the minority spin, which add in squares. In these sums the two spins have 0.38 and 0.39 states per eV and atom, with root-mean-square velocities of 2.04 and 1.82 × 10⁵ m/s. With one relaxation time, the current's spin polarisation is 11%, in favour of the majority spin.", "The remaining notes are on the crystal's structure and ground state.", "The crystal lies 32 meV per atom above another structure of this formula, one from Alexandria in space group Imma.", "The magnetic order is undecided, since the lowest states are too close to rank with confidence. DFT often gives a metal weak moments that the real one lacks, so this one's may not be real."]}, "run_times": {"this_property": ["r²SCAN single point with band energies, 9 runs (12 atoms, 600 k-points, spin-polarised): from 43 s (bands at 207 k-points) to 76 s (bands at 320 k-points) on 16 vCPUs (AMD EPYC), summing to 8.8 min.", "BoltzTraP2, band interpolation and Boltzmann transport, 4 runs (12 atoms, 14 bands): from 5 s (207 irreducible k-points) to 19 s (1,422 irreducible k-points) on 4 vCPUs (AMD EPYC), summing to 37 s.", "Together these used 2.4 vCPU-hours."]}}